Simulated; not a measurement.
{"formula": "AgPtF5", "space_group": "C2/c", "property": "relaxed structure and formation energy", "method": {"name": "r²SCAN", "program": "our DFT code", "known_error": "On oxides and halides in our tests, it missed measured formation enthalpies by 0.07 eV per atom and volumes by 1% on average. Its competing phases and elements may have used any of our builds. Put on one zero, their energies agreed within 0.13 meV per atom in nine of ten, but about one magnetic run in fifty ended in another state."}, "notes": ["A learned potential took the relaxation's first steps, and DFT finished it. No distortion of lower symmetry was looked for, except any that an order of spins or orbitals brings, so the crystal may be unstable against one.", "The values with spin–orbit coupling rest on a further run, with no atom moved. All the others leave it out. In our tests on six compounds, our DFT code and VASP differed by 0.01 eV per atom on average in the coupling's effect on the formation energy.", "The hull is built from a list of measured and predicted phases of these elements, in the same method. Most of those were relaxed by a learned potential and then loosely by DFT, which in a few left the potential's cell as it was.", "In our tests the cohesive energies of 22 transition metals missed by 0.4 eV per atom on average, and a compound carries its elements' errors in proportion.", "A label such as F1 counts that element's sites, in the structure's order.", "The formation energy is relative to fcc Ag, fcc Pt and F₂ molecules.", "Our list of phases has no other structure of this formula, so none was compared.", "r²SCAN puts Cu's and Ag's filled d levels too high, so such a compound's gap is typically 1 to 2 eV too narrow, and can close."], "caution": "Some of these results are doubtful; see the notes after them.", "values": {"formation_energy_eV_per_atom": -1.455, "energy_above_hull_meV_per_atom": 0, "cohesive_energy_eV_per_atom": 3.3, "band_gap_eV": 0.48, "gap_is_direct": false, "least_direct_gap_eV": 0.53, "density_g_per_cm3": 6.02, "volume_Å3_per_atom": 15.68, "magnetic_order": "none", "formation_energy_with_spin_orbit_eV_per_atom": -1.474, "band_gap_with_spin_orbit_eV": 0.53, "least_direct_gap_with_spin_orbit_eV": 0.57, "dimensions_of_bonding": 3, "is_polar": false, "nearest_neighbours_Å": {"Pt–F": 1.94, "Ag–F": 2.49}, "neighbours": {"Ag": "8 F (6 at 2.49 and 2 at 2.62 Å)", "Pt": "6 F (4 at 1.94 and 2 at 1.97 Å) [PtF₆ octahedron, angles 84 to 96°]", "F1": "2 Pt at 1.97 Å (127° apart)", "F2": "1 Pt at 1.94 Å and 2 Ag at 2.49 Å", "F3": "1 Pt at 1.94 Å and 2 Ag at 2.49 and 2.62 Å"}, "shortest_distances_of_other_pairs_Å": {"Pt–Pt": 3.53, "Ag–Pt": 3.59}, "lowest_mixture_of_other_formulas": [{"formula": "Ag2PtF6", "space_group": "P4_2/mnm", "share_of_atoms": 0.643, "formation_energy_eV_per_atom": -1.451, "structure_is_from": "OQMD"}, {"formula": "PtF4", "space_group": "Fdd2", "share_of_atoms": 0.357, "formation_energy_eV_per_atom": -1.44, "structure_is_from": "the Materials Project"}], "energy_above_that_mixture_meV_per_atom": -8}, "structure": {"cell": {"a": 8.713, "b": 9.872, "c": 6.387, "beta": 126.97}, "sites": [["Ag", "4e", 0, 0.1294, 0.25], ["Pt", "4c", 0.25, 0.25, 0], ["F", "4e", 0, 0.66, 0.25], ["F", "8f", 0.1381, 0.0827, 0.0117], ["F", "8f", 0.2436, 0.3028, 0.2881]], "relaxed_in": "r²SCAN", "before_relaxation": {"source": "a guess, made by putting other elements into another crystal's structure, and relaxing or resizing it with learned potentials", "space_group": "C2/c", "cell": {"a": 8.787, "b": 9.891, "c": 6.366, "beta": 126.76}, "sites": [["Ag", "4e", 0, 0.128, 0.25], ["Pt", "4c", 0.25, 0.25, 0], ["F", "4e", 0, 0.6623, 0.25], ["F", "8f", 0.1404, 0.0819, 0.0107], ["F", "8f", 0.2468, 0.3016, 0.2923]]}}, "notes_on_the_results": {"notes": ["With a gap as narrow as this crystal's, r²SCAN can put the wrong valley lowest, as it does in Ge.", "Through its 8 F, Ag shares edges with 4 Ag and 2 Pt, and corners with 4 Pt. Through its 6 F, Pt shares edges with 2 Ag, and corners with 4 Ag and 2 Pt (Pt–F–Pt 127°).", "The relaxed crystal is itself among the listed phases, one built by analogy with a form of AgGeF₅.", "No lower state came from starting with parallel or opposed spins.", "The band gap is indirect, from a point near k = (0.21, 0, 0.19) to Γ. The least direct gap lies at Γ. Here k is in the reciprocal axes of the conventional cell."]}, "run_times": {"relaxation_and_ground_state": ["The learned potential PET-MAD, first guess at the structure, which DFT may not use (14 atoms): 9 s on 4 vCPUs (AMD EPYC).", "Our DFT code, r²SCAN single point, 4 runs (14 atoms): from 9 s (60 k-points, light settings) to 35 s (60 k-points, spin-polarised, light settings) on 4 vCPUs (AMD EPYC), summing to 75 s.", "Our DFT code, r²SCAN single point (14 atoms, 192 k-points): 6 s on 16 vCPUs (AMD EPYC).", "Our DFT code, r²SCAN relaxation, 2 runs (14 atoms): 9 s (168 k-points, 2 steps) and 13 s (80 k-points, 7 steps) on 16 vCPUs (AMD EPYC).", "Our DFT code, r²SCAN single point with band energies (14 atoms, 5×5×5 k-mesh, bands at 172 k-points): 17 s on 16 vCPUs (AMD EPYC).", "Our DFT code, r²SCAN single point with band energies (14 atoms, 5×5×5 k-mesh, bands at 16 k-points): 15 s on 4 vCPUs (AMD EPYC).", "Our DFT code, r²SCAN+SOC single point with band energies (14 atoms, 60 k-points, bands at 13 k-points): 13 s on 16 vCPUs (AMD EPYC).", "Together these used 22 vCPU-minutes."]}}